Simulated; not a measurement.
{"formula": "VNiB", "space_group": "Cmcm", "property": "plasma frequency and Fermi velocity", "method": {"name": "r²SCAN", "program": "The DFT code and BoltzTraP2 26.3.1", "known_error": "In our tests on 28 metals, its plasma frequencies missed the measured ones by 13% in the median and were mostly too high, most of all in the magnets Fe and FeSn, at 1.7 and 2.6 times the measured."}, "notes": ["BoltzTraP2 interpolated the bands from 600 irreducible k-points. The sums over the Fermi surface are at 300 K, without spin–orbit coupling. The plasma frequency is Drude's, unscreened. All electrons are taken to have one mean free path λ, which isn't calculated. Correlations that make electrons heavier are left out."], "structure": {"cell": {"a": 3.043, "b": 12.727, "c": 2.934}, "sites": [["V", "4c", 0, 0.0939, 0.25], ["Ni", "4c", 0, 0.298, 0.25], ["B", "4c", 0, 0.4635, 0.25]], "relaxed_in": "r²SCAN", "starting_structure": "a calculated one, made by putting other elements into a structure from the Materials Project or the Crystallography Open Database and relaxing it with the learned potential PET-OMat"}, "values": {"plasma_frequency_eV": 3.38, "rms_fermi_velocity_1e5_m_per_s": 2.55, "resistivity_times_mean_free_path_1e-16_ohm_m2": 12.2, "lowest_plasma_frequency_eV": 2.26, "highest_plasma_frequency_eV": 3.98, "resistivity_times_mean_free_path_along_best_axis_1e-16_ohm_m2": 8.4, "resistivity_times_mean_free_path_along_worst_axis_1e-16_ohm_m2": 22.3}, "ground_state": {"method": "r²SCAN", "program": "dft", "energy_above_hull_meV_per_atom": 43, "magnetic_order": "none"}, "notes_on_the_results": {"notes": ["The plasma frequency is 3.98 eV along a, 3.65 along c and 2.26 along b, with a root mean square of 3.38. On their own k-mesh, these sums have 0.64 states per eV and atom at the Fermi level.", "The resistivity times λ is 8.40 × 10⁻¹⁶ Ω m² along a, 12.3 along c and 22.3 along b, with a harmonic mean of 12.2."]}, "run_times": {"this_property": ["r²SCAN single point with band energies, 2 runs (6 atoms, 800 k-points): 14 s (bands at 216 k-points) and 19 s (bands at 320 k-points) on 4 vCPUs (Intel Xeon).", "r²SCAN single point with band energies (6 atoms, 800 k-points, bands at 600 k-points): 4 s on 16 vCPUs (AMD EPYC).", "BoltzTraP2, band interpolation and Boltzmann transport, 2 runs (6 atoms): 4 s (5 bands, 216 irreducible k-points) and 5 s (6 bands, 600 irreducible k-points) on 4 vCPUs (AMD EPYC).", "Together these used 3.9 vCPU-minutes."]}}